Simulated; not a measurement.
{"fragment": "HCl", "formula": "HCl", "face": "CoSi₂(111)", "about": "Part of a network of reactions for the thermal atomic layer deposition of CoSi2 on itself. The slab was cut from the crystal at rev-vdW-DF2's lattice (a = 5.349 Å), and is 10.7 Å thick, with its lowest 50% of atoms held and Si outermost. In rev-vdW-DF2 it had the lowest surface energy of 18 endings of 9 low-index faces that aren't polar, each in its smallest cell, at chemical potentials midway between those of the film's equilibria with its two neighbouring solids. In rev-vdW-DF2's tests of this slab with Cl, CO and an adatom, a finer k-mesh than the energies' moved an energy of adsorption by up to 0.02 eV (1.6%), a wider cell (where the site was the same) by 0.01 eV (1.2%), and more held layers by 0.09 eV (7.5%), where the percentages are of those energies' mean size.", "method": "Plane-wave PAW DFT. rev-vdW-DF2 made the structures and vibrations, from starts that learned potentials proposed, and r²SCAN+rVV10, optB88-vdW and RPBE are single points on those structures. optB88-vdW is close kin to rev-vdW-DF2, so their agreement shows little, and RPBE has no dispersion, so it binds large fragments too weakly. A star marks what is adsorbed. Each fragment is alone in its cell on a clean face, where a film that grows is crowded and rough. Energies are electronic, with no zero-point energy unless they say so. The slab is Co36Si72, with its lowest 54 atoms held, in a cell of 1.12 nm² by 27.5 Å, with a dipole correction. Its k-mesh is 2×2 shifted for structures and 3×3 shifted for energies, which are extrapolated from a Gaussian smearing of 0.2 eV. Each energy had a search for lower electronic states. rev-vdW-DF2's also tested for a magnet, and the other methods have spin only where it found one. Free molecules and solids were relaxed in rev-vdW-DF2 too, in cells and meshes of their own, and each method has one cutoff for them and the slab. Atoms count as bonded within 1.22 times the sum of their covalent radii plus 0.1 Å, and hollows of different stacking aren't told apart. Wavenumbers are with the slab held still, so by the reduced mass the stretch of a bond to one of its atoms is too low, by up to about half where that atom is much the lighter.", "search": "The learned potential PET-MAD relaxed 32 starts, which were made by docking it at random sites. It then tried 16 changes to the lowest. Another learned potential relaxed 48 more starts. DFT relaxed 5 of the proposed structures.", "known_errors": ["Against 9 binding energies of H, O and small molecules on Ru, Rh and Ir, derived from measurements, the mean absolute error was 0.33 eV (29% of the mean size) in rev-vdW-DF2, 0.49 (43%) in r²SCAN+rVV10, 0.33 (29%) in optB88-vdW and 0.29 (25%) in RPBE. In rev-vdW-DF2, all of them were too strong. RPBE's error is mostly that of NH₃ and two alkanes, which it binds too weakly or not at all. In rev-vdW-DF2, 7 differences between them of over 0.2 eV (0.61 on average) were 25% off, and 100% had the right sign. So rev-vdW-DF2 missed our pass mark (0.2 eV and 25%, with differences under 50% off and 85% right in sign). Trends between faces are barely tested. No measured case had a halogen, a precursor or a large ligand, or was on Mo or a compound.", "A random 75 early fragments were searched again, about three times as hard and from another seed. In rev-vdW-DF2 that found a state over 0.1 eV lower (3% of a mean formation energy) in 6 of them, by at most 0.8 eV. The larger ones among them had had about 50 to 65 starts on PET-MAD, where later ones have 112."], "first_starts_that_became_something_else_on_PET-MAD": {"Cl* + H*": 5}, "adsorption_energy_eV": {"reaction": "HCl(g) → HCl*", "rev-vdW-DF2": -0.22, "r²SCAN+rVV10": -0.22, "optB88-vdW": -0.25, "RPBE": 0.0, "range": "0.25 eV, 145% of their mean size (0.03 eV without RPBE)", "signs": "too near zero to tell"}, "desorption": {"about": "Whole, by detailed balance with an ideal gas, assuming that every collision sticks with no barrier, on 15 sites a nm². It may react sooner. The adsorbate's atoms vibrate harmonically on a rigid slab, with imaginary modes and those under 50 cm⁻¹ raised to that, which understates the entropy of what is loosely bound.", "°C": [200, 300, 400], "rev-vdW-DF2_zero_point_change_on_adsorbing_eV": 0.02, "free_energy_of_adsorption_at_10_Pa_eV": {"rev-vdW-DF2": [0.73, 0.93, 1.12], "r²SCAN+rVV10": [0.74, 0.93, 1.12], "optB88-vdW": [0.7, 0.9, 1.09]}, "log10_rate_constant_per_s": {"rev-vdW-DF2": [11.9, 12.2, 12.4], "r²SCAN+rVV10": [12.0, 12.3, 12.5], "optB88-vdW": [11.6, 12.0, 12.2], "range": [0.4, 0.3, 0.3]}, "unbound_at_this_structure_or_too_weakly_bound_for_a_rate_in": ["RPBE"]}, "in_rev-vdW-DF2": {"bonded": "no bond to the slab", "bonds_to_the_slab_Å": "none, and the nearest contact is 2.65 Å", "own_bonds_Å": {"Cl1–H2": 1.31}, "bader_charge_e": -0.08, "bader_charges_e": {"Cl1": -0.33, "H2": 0.25}, "work_function_eV": {"clean": 5.15, "with_it": 5.55}, "largest_move_of_a_slab_atom_Å": 0.01, "wavenumbers_cm-1": "16 17 62 271 274 2504", "structure_Å": "Cl1 0.00 0.00 3.29; H2 0.01 0.00 1.98"}, "run_times": ["a search for a fragment's poses with the learned potential PET-MAD (110 atoms): 267 s on 16 vCPUs (AMD EPYC).", "relaxations with a learned potential, and not DFT (110 atoms): 11 s on one shared H100.", "rev-vdW-DF2 relaxation of a slab, 6 runs (108 to 110 atoms): 32 to 175 s each on 16 vCPUs (AMD EPYC).", "rev-vdW-DF2 single point on a slab, with a search for lower electronic states, 3 runs (108 to 110 atoms): 19 to 371 s each on 16 vCPUs (AMD EPYC).", "r²SCAN+rVV10 single point on a slab, with a search for lower electronic states, 2 runs (108 to 110 atoms): 115 to 244 s each on 16 vCPUs (AMD EPYC).", "optB88-vdW single point on a slab, with a search for lower electronic states, 2 runs (108 to 110 atoms): 45 to 92 s each on 16 vCPUs (AMD EPYC).", "RPBE single point on a slab, with a search for lower electronic states, 2 runs (108 to 110 atoms): 34 to 58 s each on 16 vCPUs (AMD EPYC, Intel Xeon).", "rev-vdW-DF2 force constants of an adsorbate by finite differences in the DFT code (110 atoms): 212 s on 16 vCPUs (AMD EPYC)."]}